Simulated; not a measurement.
{"formula": "C10H8N6O4Tl2", "space_group": "P2_1/c", "property": "effective masses", "method": {"name": "r²SCAN+rVV10 without spin–orbit coupling or phonons, as the bare bands' conductivity masses, averaged over each edge's carriers at 300 K", "program": "The DFT code and BoltzTraP2 26.3.1"}, "notes": ["A carrier's mass is the harmonic mean over directions.", "The distance to the next band is the least at one k-point, among the states within 0.1 eV of the edge.", "Values are capped at 50 mₑ. A heavier mass is only rough, and the interpolation's noise can make it far too light.", "Coordinates of k are in the reciprocal axes of the conventional cell.", "The remaining notes are on the crystal's structure and ground state.", "The gap in r²SCAN+rVV10 is typically 20 to 30% too narrow, by our tests."], "caution": "Some of these results are doubtful; see the notes after them.", "structure": {"cell": {"a": 4.263, "b": 13.618, "c": 11.711, "beta": 102.07}, "sites": [["Tl", "4e", 0.2305, 0.1406, 0.4631], ["C", "4e", 0.0629, 0.7108, 0.7811], ["C", "4e", 0.2259, 0.6283, 0.7459], ["C", "4e", 0.3385, 0.6446, 0.6362], ["C", "4e", 0.4272, 0.0984, 0.0275], ["C", "4e", 0.4294, 0.5252, 0.378], ["O", "4e", 0.136, 0.5468, 0.901], ["O", "4e", 0.2854, 0.7282, 0.5924], ["N", "4e", 0.0795, 0.2245, 0.19], ["N", "4e", 0.2519, 0.5464, 0.8074], ["N", "4e", 0.4837, 0.5749, 0.5833], ["H", "4e", 0.1657, 0.098, 0.0149], ["H", "4e", 0.1673, 0.5314, 0.3594], ["H", "4e", 0.4869, 0.0414, 0.2014], ["H", "4e", 0.4857, 0.6712, 0.4451]], "relaxed_in": "r²SCAN+rVV10", "starting_structure": "a measured one from the Crystallography Open Database"}, "values": {"electron_mass_mₑ": 5.7, "electron_masses_by_direction_mₑ": {"at 3° from a": 2.4, "at 3° from the normal to the ab plane": 17, "along b": 20}, "electron_density_of_states_mass_mₑ": 8.0, "effective_density_of_conduction_states_at_300_K_per_cm3": 5.7e+20, "conduction_bottom_at": "zone-boundary point k = (0, 0.5, 0)", "distance_to_the_next_conduction_band_eV": 0.0, "hole_mass_mₑ": 14, "hole_masses_by_direction_mₑ": {"along b": 6.5, "at 3° from [10−1]": 20, "at 21° from the normal to the bc plane": "over 50"}, "hole_density_of_states_mass_mₑ": 15, "effective_density_of_valence_states_at_300_K_per_cm3": 1.4e+21, "valence_top_at": "near k = (0.21, 0, 0.07)", "distance_to_the_next_valence_band_eV": 0.0}, "ground_state": {"method": "r²SCAN+rVV10", "program": "dft", "energy_above_hull_meV_per_atom": 363, "magnetic_order": "none"}, "notes_on_the_results": {"notes": ["Two bands meet at the conduction bottom, to within 5 meV.", "Holes, whose edge lies at a point near k = (0.21, 0, 0.07): 6.52 mₑ along b, 19.5 at 3° from [10−1] and 76 at 21° from the normal to the bc plane, with a harmonic mean of 13.8. Their density-of-states mass, with all bands and valleys, is 14.6 mₑ. At the edge's own wavevector, the next band lies 0.09 eV lower. Among the states within 0.1 eV of the edge, that vertical distance falls to zero.", "HSE06 puts the valence top at zone-boundary point k = (0.5, 0, 0), so the holes' masses may differ from these."], "on_the_method": {"known_error": "We have no test on bands as narrow as its electrons' and holes', whose masses depend strongly on the functional, and whose real carriers often hop as small polarons."}}, "run_times": {"this_property": ["r²SCAN+rVV10 single point with band energies, 6 runs (60 atoms, 20 k-points): from 15 s (bands at 33 k-points) to 74 s (bands at 320 k-points) on 16 vCPUs (AMD EPYC), summing to 4.1 min.", "BoltzTraP2, band interpolation and Boltzmann transport (60 atoms, 8 bands, 295 irreducible k-points): 4 s on 4 vCPUs (AMD EPYC).", "Together these used 66 vCPU-minutes."]}}